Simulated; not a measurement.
{"formula": "AgNiSe2", "space_group": "R-3m", "property": "magnetic ground state among collinear orders", "method": {"name": "r²SCAN", "program": "dft", "known_error": "On metals of V to Ni other than oxides and halides in our tests, it told rightly whether a magnet has a net moment or is an antiferromagnet in 82 of 96, made strong magnets' net moments 14% too large on average, and gave moments to 13 of 22 that have no magnetic order. Its competing phases and elements may have used any of our builds. Put on one zero, their energies agreed within 0.13 meV per atom in nine of ten, but about one magnetic run in fifty ended in another state."}, "notes": ["The moments are spins alone, and a site's is that within a sphere whose radius is about 0.4 of its atom's shortest bond.", "Plain r²SCAN's moments in the antiferromagnetic metals that we tested were about right where the measured ones are large, but 1 to 2 μB too high where those are about 2 μB or less. Plain r²SCAN also gives moments, small or large, to many metals that have no magnetic order.", "Without a U, r²SCAN can turn an insulating sulfide or selenide with moments into a metal, as r²SCAN did GaV₄S₈ in our tests, though most such metals had no gap in HSE06 either."], "caution": "Some of these results are doubtful; see the notes after them.", "values": {"magnetic_order": "antiferromagnetic", "kind_of_order_is_decided_in_this_method": true, "net_moment_μB_per_formula_unit": 0.0, "site_moments_μB": {"Ni": [0.81, -0.81]}, "list_of_orders": [{"order": "the ground state's order (spins opposed in none of the Ni–Ni pairs at 3.57 Å, none at 6.18 Å and all at 7.82 Å)", "energy_meV_per_magnetic_atom": -13.0}, {"order": "parallel spins", "energy_meV_per_magnetic_atom": 0}, {"order": "spins opposed in 2/3 of the Ni–Ni pairs at 3.57 Å, 2/3 at 6.18 Å and 2/3 at 7.82 Å", "energy_meV_per_magnetic_atom": 33}, {"order": "spins opposed in 2/3 of the Ni–Ni pairs at 3.57 Å, 2/3 at 6.18 Å and 1/3 at 7.82 Å", "energy_meV_per_magnetic_atom": 34}]}, "structure": {"cell": {"a": 3.566, "c": 22.641}, "sites": [["Ag", "3a", 0, 0, 0], ["Ni", "3b", 0, 0, 0.5], ["Se", "6c", 0, 0, 0.11]], "relaxed_in": "r²SCAN", "starting_structure": "a calculated one from the Alexandria database"}, "ground_state": {"method": "r²SCAN", "program": "dft", "energy_above_hull_meV_per_atom": 61}, "notes_on_the_results": {"notes": ["By their coarse meshes of k-points, the list's energies can be several meV off.", "Spins are parallel out to 7.13 Å, and opposed in all of the Ni–Ni pairs at 7.82 Å and in all at 8.60 Å. The spins form alternating (001) layers, 7.5 Å apart.", "This is the lowest state found from seven collinear starts. The list's distances and energies, per Ni, are from rougher runs with fewer k-points, on the structure relaxed from parallel spins. With the full k-points, and relaxed only where that promised a gain, this state lies 14.5 meV per Ni below parallel spins. Relaxing this order promised next to no gain, so its structure is the one to which the parallel start relaxed. The list leaves out further states, from +44 up.", "The Ni ions lie on a symmetry axis and, by a rough count from the net moment, may have their d level partly filled, and no run started from a Jahn–Teller distortion that alternates from ion to ion. So r²SCAN could have missed a gap that needs such a distortion, or an order of the orbitals or charges."]}}